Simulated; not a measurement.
{"formula": "HgCdTe2", "space_group": "Cm", "property": "refractive index and optical absorption", "method": {"name": "r²SCAN with spin–orbit coupling, by independent particles, with the shift that would give HSE06's gap without the coupling, and without excitons, local fields or phonons", "program": "dft"}, "notes": ["Optical spectrum by independent particles, in the DFT code with r²SCAN and spin–orbit coupling, on the structure that r²SCAN+rVV10 relaxed, without excitons, local fields or phonons. Each transition is smeared by 0.1 eV, which limits how well an onset is placed.", "The remaining notes are on the crystal's structure and ground state.", "The ground state's two gaps alone don't show whether spin–orbit coupling has inverted the bands.", "With spin–orbit coupling a gap in r²SCAN+rVV10 is usually too narrow, unless the bands are inverted, so it needn't be nearer the real one than the gap without."], "caution": "Some of these results are doubtful; see the notes after them.", "structure": {"cell": {"a": 17.09, "b": 4.605, "c": 7.965, "beta": 117.7}, "sites": [["Hg", "2a", 0, 0, 0], ["Hg", "2a", 0.25, 0, 0.5845], ["Cd", "2a", 0.4999, 0, 0.4989], ["Cd", "2a", 0.7499, 0, 0.0842], ["Te", "2a", 0.1871, 0, 0.1875], ["Te", "2a", 0.437, 0, 0.77], ["Te", "2a", 0.6866, 0, 0.688], ["Te", "2a", 0.9367, 0, 0.271]], "relaxed_in": "r²SCAN+rVV10", "starting_structure": "a calculated one from the Alexandria database"}, "values": {"refractive_index_at_589_nm": null, "onset_of_direct_absorption_at_1_per_μm_eV": null}, "ground_state": {"method": "r²SCAN+rVV10", "program": "dft", "energy_above_hull_meV_per_atom": 9, "magnetic_order": "none"}, "notes_on_the_results": {"notes": ["Since the unshifted direct gap with the coupling is so narrow, none of the figures in these notes is given as a value.", "Every transition is moved up by 0.37 eV, which without the coupling would make the least direct gap 0.72 eV, as in HSE06. The coupling narrows r²SCAN's least direct gap by 0.24 eV, to 0.11 eV, which the shift makes 0.48 eV. It narrows r²SCAN's band gap by 0.24 eV, and the same change turns the 0.72 eV in HSE06 into 0.48 eV.", "Averaged over polarisations, absorption reaches 1 per μm (10⁴ cm⁻¹) at 0.48 eV, which is at the band gap of 0.48 eV, and 10 per μm at 0.48 eV. At 589 nm (2.10 eV) it is 9.2 per μm. The value at 589 nm is rough: near that height above the edge, a sum on this k-mesh without the coupling is up to 30% off the converged absorption. The absorption that is given below without the coupling is the converged one.", "Up to 7 eV, the mean ε₂ has peaks of 2.6 at 1.1 eV, 10 at 3.9 eV and 9.4 at 5.7 eV.", "With the ions held, the mean permittivity is 17.22 in the static limit, for a long-wave index of 4.15 and a birefringence of 0.641. At 589 nm the mean refractive index is 3.27 (3.20 nearly perpendicular to the bc plane, 3.27 at 3° from c and 3.33 along b), with a birefringence of 0.137. That photon's energy lies above the direct gap, so the index there is the real part of a complex one, and can change fast with the wavelength. The mean index rises by 0.2954 from 656 to 486 nm, for an Abbe number of 7.7, which doesn't count, since the crystal absorbs at or near those wavelengths.", "Sunlight (AM1.5G) offers 66.8 mA/cm² above the band gap of 0.48 eV, of which a film 500 nm thick on a mirror, with no reflection at its front, absorbs 59.3. With only the radiative loss of a perfect absorber with that gap, the film's efficiency would be 12.1%.", "Without the coupling, by the same functional and shift, absorption would reach 1 per μm at 0.72 eV, which is at its band gap of 0.72 eV; at 589 nm the absorption would be 8.6 per μm and the index 3.15; the film's efficiency would be 20.8%.", "The shift exceeds the unshifted direct gap with the coupling, so the strength of the absorption near the edge is uncertain. The coupling could be strong enough here to have inverted the bands, which this crystal's symmetry wouldn't show. If it has, this isn't an ordinary insulator's spectrum. With the coupling the unshifted direct gap is under 0.15 eV. In this sum one k-point at so narrow a gap stands for its whole cell of the mesh, or is missed, so the absorption near the edge and the permittivity can be out several times over.", "The remaining notes are on the crystal's structure and ground state.", "Another structure of this formula, one from the Materials Project in space group R3m, lies 5 meV per atom below the crystal.", "In r²SCAN+rVV10, a gap as narrow as this crystal's is often half the real one, or less."], "on_the_method": {"known_error": "Our tests don't cover a spectrum that fails its checks."}}, "run_times": {"this_property": ["r²SCAN single point, 2 runs (8 atoms): 11 s (45 k-points) and 24 s (135 k-points) on 4 vCPUs (AMD EPYC).", "r²SCAN single point with band energies (8 atoms, 80 k-points, bands at 141 k-points): 17 s on 16 vCPUs (AMD EPYC).", "r²SCAN single point with band energies (8 atoms, 80 k-points, bands at 5 k-points): 17 s on 4 vCPUs (AMD EPYC).", "HSE06 single point (8 atoms, 72 k-points): 30 s on 16 vCPUs (AMD EPYC).", "r²SCAN+SOC single point with band energies (8 atoms, 60 k-points, with a search for the band edges over many further k-points): 22 s on 16 vCPUs (AMD EPYC).", "r²SCAN+SOC ground state and band symmetries (8 atoms, 144 k-points): 67 s on 16 vCPUs (AMD EPYC).", "r²SCAN+SOC single point with independent-particle optics (8 atoms, 135 k-points, 1,080-point k-mesh for the optics, 96 empty bands): 1.7 h on 16 vCPUs (Intel Xeon).", "r²SCAN single point with independent-particle optics (8 atoms, 135 k-points, 1,080-point k-mesh for the optics, 48 empty bands): 3.0 min on 16 vCPUs (AMD EPYC).", "r²SCAN single point with independent-particle optics (8 atoms, 135 k-points, 48 empty bands): 14 min on 4 vCPUs (AMD EPYC).", "Together these used 30 vCPU-hours."]}}